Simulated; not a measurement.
{"formula": "Hf3PdPt2In2Al", "space_group": "Amm2", "property": "electric field gradients and quadrupole couplings", "method": {"name": "r²SCAN", "program": "our DFT code", "known_error": "These runs use's own PAW data, which differ from the ground state's."}, "notes": ["The gradients are for atoms at rest. Vzz is the tensor's principal value of largest size. A coupling is the size of eQVzz/h, for the isotope's tabulated quadrupole moment Q (Stone, IAEA, INDC(NDS)-0833, 2021). A site's number counts its element's sites in the structure's order.", "Spin–orbit coupling is left out, which can move the gradients at and beside Hf, Pt and In. In our tests it moved some heavy elements' by next to nothing, and Bi's in Bi₂Se₃ by over half.", "We haven't compared a gradient at Pt with measurement, so the known error doesn't cover it."], "caution": "Some of these results are doubtful; see the notes after them.", "structure": {"cell": {"a": 3.585, "b": 12.806, "c": 7.277}, "sites": [["Hf", "2a", 0, 0, 0], ["Hf", "4d", 0, 0.1968, 0.3812], ["Pd", "2a", 0, 0, 0.5664], ["Pt", "4e", 0.5, 0.1611, 0.0997], ["In", "4e", 0.5, 0.1313, 0.7201], ["Al", "2b", 0.5, 0, 0.326]], "relaxed_in": "r²SCAN", "starting_structure": "a calculated one from the Open Quantum Materials Database"}, "values": {"sites": {"Hf1": {"Vzz_1e21_V_per_m2": 19.2, "asymmetry": 0.29, "isotope": "177Hf", "quadrupole_coupling_size_MHz": 1563, "highest_NQR_line_MHz": 332}, "Hf2": {"Vzz_1e21_V_per_m2": 10.0, "asymmetry": 0.8, "isotope": "177Hf", "quadrupole_coupling_size_MHz": 819, "highest_NQR_line_MHz": 163}, "Pd": {"Vzz_1e21_V_per_m2": 7.04, "asymmetry": 0.1, "isotope": "105Pd", "quadrupole_coupling_size_MHz": 112, "highest_NQR_line_MHz": 33.6}, "Pt": {"Vzz_1e21_V_per_m2": 21.4, "asymmetry": 0.48, "Vzz_axis": "along a"}, "In": {"Vzz_1e21_V_per_m2": 5.6, "asymmetry": 0.84, "isotope": "115In", "quadrupole_coupling_size_MHz": 104, "highest_NQR_line_MHz": 16.4}, "Al": {"Vzz_1e21_V_per_m2": 0.52, "asymmetry": 0.11, "isotope": "27Al", "quadrupole_coupling_size_MHz": 1.84, "highest_NQR_line_MHz": 0.549}}}, "ground_state": {"method": "r²SCAN", "program": "our DFT code", "energy_above_hull_meV_per_atom": 1, "magnetic_order": "none"}, "notes_on_the_results": {"notes": ["By Löwdin's projections in our DFT code, Pt's d orbitals hold 8.88 electrons, and dxy + dx²−y² − (dxz + dyz)/2 − dz² is −0.04, with z along the axis of Vzz. These counts move charge from anions to cations, so they compare only between sites with like neighbours, and to about 0.03 electron. A positive imbalance makes Vzz more positive, but uneven p orbitals, which aren't counted, often outweigh it.", "The gradient at Pd and Pt is what is left of large parts that cancel. In our repeats of gradients over 0.3 × 10²¹ V/m² that passed our other checks, our DFT code's and VASP's sizes differed by over a quarter at 3 of 36 sites of Pd.", "At Hf1, Hf2, Pd, In and Al, a coarser mesh of k-points may change the gradient by up to a quarter, or by 0.04 × 10²¹ V/m² where it is small.", "Where the asymmetry is near 1, Vzz's sign and axis say little."]}, "run_times": {"this_property": ["Our DFT code, r²SCAN single point with electric field gradients (9 atoms, 2,496 k-points): 1.7 min on 16 vCPUs (Intel Xeon).", "Our DFT code, r²SCAN single point with electric field gradients on a coarser k-mesh as a check (9 atoms, 1,200 k-points): 1.9 min on 4 vCPUs (Intel Xeon).", "Our DFT code, r²SCAN single point (9 atoms, 540 k-points): 61 s on 4 vCPUs (AMD EPYC).", "Together these used 38 vCPU-minutes."]}}